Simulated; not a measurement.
{"formula": "Sr4CoSbO8", "space_group": "Cmmm", "property": "Bader charges", "method": {"name": "r²SCAN+U (U = 2.3 eV on Co), with Bader's analysis of the density", "program": "our DFT code", "known_error": "In our tests on over 100 crystals, our DFT code's and VASP's mean charges of an element differed by 0.01 e in the median, and by about 0.3 e at most, in perchlorates, where our DFT code's match a calculation with all the electrons."}, "notes": ["Sites are numbered by element in the order of the structure's list, and are given only where an element's atoms differ by 0.05 e or more.", "A Bader charge is not an oxidation state: in a salt it's usually smaller, and in an alloy it also counts how the atoms share the space.", "Our own script averages the atoms' charges, and gives any maximum of the density on a bond between two like atoms of a non-metal or metalloid to those atoms.", "The values leave out spin–orbit coupling.", "The remaining notes are on the crystal's structure and ground state.", "In our tests on oxides, the gap in r²SCAN with a U missed measured ones by 0.5 eV on average, and was about as often too wide as too narrow.", "r²SCAN+U can choose the wrong magnetic order, or give one to a crystal that really has none."], "values": {"mean_charges_e": {"Sr": 1.6, "Co": 1.74, "Sb": 3.03, "O": -1.4}, "charges_of_unlike_sites_e": {"O1": -1.37, "O2": -1.44, "O3": -1.39}, "mean_basin_volumes_Å3": {"Sr": 16.7, "Co": 7.4, "Sb": 8.4, "O": 14.3}}, "structure": {"cell": {"a": 5.641, "b": 12.405, "c": 5.635}, "sites": [["Sr", "4i", 0, 0.3553, 0], ["Sr", "4j", 0, 0.142, 0.5], ["Co", "2a", 0, 0, 0], ["Sb", "2c", 0.5, 0, 0.5], ["O", "4i", 0, 0.1568, 0], ["O", "4j", 0, 0.3383, 0.5], ["O", "8o", 0.2547, 0, 0.2549]], "relaxed_in": "r²SCAN+U (U = 2.3 eV on Co)", "starting_structure": "a calculated one, made by putting other elements into a structure from the Materials Project or the Crystallography Open Database and relaxing it with the learned potential PET-OMat"}, "ground_state": {"method": "r²SCAN+U", "program": "our DFT code", "energy_above_hull_meV_per_atom": 0, "magnetic_order": "antiferromagnetic", "kind_of_order_is_decided_in_this_method": false}, "run_times": {"this_property": ["Our DFT code, r²SCAN+U single point with Bader charges (28 atoms, 120 k-points, spin-polarised): 33 s on 16 vCPUs (AMD EPYC)."]}}